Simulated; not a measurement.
{"material": "amorphous SiO₂/largely crystalline HfO₂ with an oxide layer of 75% Nb and 25% Be", "family": "dipole layers between amorphous silica and largely crystalline hafnia", "design": {"dopant": "Nb", "codopant": "Be", "share": 25}, "added_cations_1e14_per_cm2": {"Be": 1.81, "Nb": 5.44}, "method": "Learned potentials made this structure. NEP89 quenched the two films, and PET-MAD relaxed them, and then, with every mass set to 25 u, melted the middle of the stack at 5000 K, held it at 3200 K for 4.5 ps, cooled it to 1400 K in 9 ps and then to 100 K, and relaxed it. r²SCAN at 500 eV (PAW, Γ point, dipole correction) then relaxed it for up to 12 steps, towards 0.12 eV/Å. Atoms tagged 0 stayed where the potentials put them, and those tagged 2 moved as one body. The undoped stacks' and crystalline oxides' values were calculated beforehand in the DFT code, with the same PAW files. A threshold shift is the vacuum step of a blank, which is the same stack with a layer of HfO₂, less this stack's.", "check_against_measurements": "This method missed its check: for six elements, differences between mean shifts were 0.32 V off, where 0.25 was allowed and predicting no change gives 0.44. That supports a large change's direction, and not its size. The other quantities are unchecked. No measured shift was compared for Be. No measured shift was compared for Nb.", "limits": "There is no silicon channel, gate metal or fixed charge, and the layer was put at the interface by hand. The potentials have no explicit long-range electrostatics. PET-MAD's energies favour large dipoles more than r²SCAN's do, so it probably exaggerates differences between layers. The slab's free faces can set its gap. The melt's height is fixed by an assumed volume for each oxide, which the added thickness mostly repeats.", "note": "This is one small glass. Its step scatters from glass to glass by 0.6 to 1.2 V, depending on the layer, so only the mean of many is a prediction. A state's shares are as the DFT code divides it among the atoms, and another division would give other shares.", "zero_of_the_shifts": "The blank only adds HfO₂ to HfO₂, which should shift nothing, yet its vacuum step lies 0.26 ± 0.05 V from that of the stack with no layer, for an unknown cause. So the zero of these shifts is unsure by about that much, and those from the blank were mostly more negative than the measured ones. This layer's mean shift is negative from the blank and positive from the stack with no layer, so the calculation doesn't show which way it moves a threshold.", "threshold_shift_of_all_cells_V": {"mean": -0.161, "standard_error": 0.064, "cells": 128, "mean_from_the_stack_with_no_layer": 0.104}, "r2SCAN": {"vacuum_step_hafnia_less_silica_eV": -0.441, "slab_gap_eV": 2.258, "highest_filled_state_shares": {"O": 0.96, "Si": 0.0, "Hf": 0.04, "Nb": 0.0, "Be": 0.0}, "lowest_empty_state_shares": {"O": 0.3, "Si": 0.0, "Hf": 0.03, "Nb": 0.66, "Be": 0.0}, "threshold_shift_V": -1.384, "largest_force_left_eV_per_angstrom": 0.237, "dopants": {"Be": {"effective_coordination_number": 2.96, "oxygen_bond_angstrom": 1.544, "share_of_its_oxygens_on_Si": 0.0, "share_of_its_oxygens_on_Hf": 0.83}, "Nb": {"effective_coordination_number": 4.34, "oxygen_bond_angstrom": 1.903, "share_of_its_oxygens_on_Si": 0.2, "share_of_its_oxygens_on_Hf": 0.76}}, "Si_O_Si_bridges": 45, "oxygens_on_one_Si": 6, "O_O_bonds": 0}, "structure_from_the_learned_potentials": {"cell_angstrom": [10.5, 10.5, 29.0], "elements": "O Si O O O O O O Si Si O O O Si O O O Si O O Si O O O Si Si O Si Si Si Si O O O O O O Si Si O Si O Si O O O O O Si Si O O O Si O O O Si O O Si O Si O O Si Si O O O O O Hf O O O Hf O O O O O O O O O Hf O Hf O O O O O O O Hf O O O O O Hf O Hf O O O Hf O Hf Hf Hf O O O Hf O Hf Hf O O O Hf Hf O Hf O Hf O O Hf O O O Hf O Hf Hf Hf O Hf O O O Nb Nb O Nb O Nb O O O O O O O Nb O O Be O Nb O O O O Be", "tags": "1100001100011111010100011011000110001000100101011100010010010101011010002121112222112222121221221112211112122222121211112112212221221111121221111111111111111111111111111", "positions_angstrom": [[10.351, 4.221, 11.878], [0.748, 1.162, 9.14], [7.84, 9.416, 5.571], [8.157, 5.403, 7.36], [1.144, 0.239, 5.817], [3.814, 4.537, 5.558], [6.528, 8.965, 10.251], [6.573, 0.95, 9.689], [5.002, 1.686, 6.093], [2.759, 5.348, 6.52], [5.724, 2.92, 5.347], [3.668, 0.898, 11.588], [4.24, 10.06, 9.437], [3.127, 10.222, 10.574], [7.596, 4.974, 11.486], [6.341, 7.194, 12.025], [7.448, 3.324, 8.868], [9.193, 5.21, 11.225], [1.737, 1.59, 7.939], [2.918, 8.832, 11.409], [8.158, 5.497, 5.732], [0.932, 2.723, 5.619], [3.029, 6.828, 5.939], [9.368, 5.074, 9.631], [9.57, 8.265, 11.584], [9.995, 9.21, 8.623], [9.665, 8.512, 10.007], [0.853, 2.996, 11.436], [6.322, 9.556, 6.137], [4.019, 7.942, 6.555], [8.679, 4.283, 8.41], [5.509, 5.751, 9.842], [9.611, 6.655, 11.825], [1.177, 5.092, 6.419], [6.14, 9.698, 7.754], [0.122, 8.522, 5.574], [2.445, 3.26, 11.193], [4.744, 5.787, 8.417], [5.435, 4.437, 5.802], [9.903, 0.354, 8.672], [6.139, 5.749, 11.361], [5.652, 0.36, 5.476], [0.051, 3.935, 6.197], [2.284, 4.702, 14.158], [9.838, 3.474, 7.592], [4.944, 2.871, 10.174], [8.956, 8.503, 7.61], [1.674, 0.201, 10.074], [1.867, 8.618, 12.643], [6.101, 2.369, 9.064], [4.578, 7.365, 7.991], [5.369, 8.294, 5.723], [9.338, 4.465, 5.243], [6.67, 8.76, 11.852], [8.583, 6.984, 5.332], [2.973, 9.179, 6.464], [0.25, 2.391, 10.066], [1.333, 9.26, 6.421], [5.412, 1.902, 7.638], [4.082, 1.07, 17.422], [9.041, 8.372, 5.988], [5.729, 9.738, 12.703], [1.845, 1.586, 6.32], [8.256, 8.935, 12.247], [5.596, 4.886, 7.364], [3.923, 2.547, 11.459], [5.868, 10.043, 9.278], [3.397, 1.702, 5.91], [0.377, 8.988, 12.166], [3.217, 5.222, 8.103], [0.969, 8.95, 7.978], [6.674, 5.241, 5.103], [6.687, 7.712, 23.471], [2.851, 1.394, 14.833], [0.143, 5.973, 23.844], [1.983, 1.507, 19.008], [8.875, 6.962, 16.315], [9.444, 6.067, 20.247], [2.585, 9.47, 23.891], [5.39, 9.461, 23.84], [2.903, 4.214, 22.067], [0.184, 4.225, 21.881], [4.129, 9.404, 20.198], [0.046, 3.888, 18.135], [2.586, 5.964, 23.885], [8.159, 0.715, 22.08], [6.685, 0.712, 23.467], [7.831, 9.466, 23.897], [6.635, 4.805, 17.079], [0.19, 0.716, 21.884], [5.647, 1.193, 15.093], [0.135, 2.477, 23.835], [2.909, 0.714, 22.076], [4.142, 8.395, 17.881], [5.44, 7.706, 21.882], [8.162, 7.719, 22.086], [0.128, 0.743, 19.7], [8.632, 5.163, 17.336], [6.938, 8.548, 19.122], [5.433, 4.211, 21.875], [2.579, 2.468, 23.886], [1.799, 7.176, 13.319], [8.337, 9.582, 18.157], [9.419, 9.516, 20.127], [9.093, 4.275, 19.519], [0.192, 7.73, 21.891], [4.379, 6.446, 14.49], [8.156, 4.22, 22.074], [4.024, 5.963, 22.358], [7.826, 2.466, 23.886], [9.274, 5.969, 22.37], [1.436, 4.218, 23.464], [3.078, 9.947, 18.586], [5.439, 0.708, 21.88], [2.038, 3.515, 16.656], [5.388, 5.957, 23.836], [5.247, 7.768, 19.617], [2.993, 4.097, 19.033], [0.137, 7.735, 19.752], [4.913, 7.336, 16.22], [5.384, 2.464, 23.833], [5.686, 6.211, 18.105], [6.788, 0.421, 17.712], [1.441, 7.719, 23.474], [1.436, 0.718, 23.469], [4.392, 6.001, 20.292], [4.025, 9.465, 22.363], [7.831, 5.962, 23.895], [9.269, 2.47, 22.361], [5.482, 4.175, 15.331], [0.141, 9.477, 23.855], [4.02, 2.465, 22.356], [0.342, 1.957, 15.547], [6.898, 6.605, 15.922], [3.488, 5.954, 16.904], [4.449, 10.498, 14.022], [7.115, 4.243, 19.269], [6.681, 4.213, 23.463], [9.688, 3.42, 16.401], [9.278, 9.469, 22.375], [2.91, 7.717, 22.079], [5.099, 4.206, 19.742], [9.494, 2.428, 20.24], [1.485, 6.497, 18.97], [4.225, 2.468, 20.274], [0.861, 5.9, 14.482], [4.305, 4.656, 13.999], [1.742, 10.467, 16.904], [0.931, 0.827, 14.15], [0.987, 6.235, 16.25], [6.042, 1.759, 16.802], [5.029, 5.057, 12.275], [2.298, 9.842, 13.658], [9.562, 0.688, 18.079], [9.846, 4.73, 14.886], [4.34, 2.819, 12.986], [9.844, 7.51, 14.646], [10.029, 10.234, 14.331], [2.116, 5.194, 17.77], [5.346, 3.316, 17.776], [8.394, 8.974, 16.141], [9.357, 9.004, 14.909], [1.371, 9.406, 19.455], [2.432, 1.661, 16.667], [7.719, 2.862, 16.526], [4.625, 9.082, 15.286], [9.542, 7.819, 18.036], [0.71, 1.873, 12.627], [2.916, 2.626, 19.517]]}, "structure_after_r2SCAN": {"cell_angstrom": [10.5, 10.5, 29.0], "elements": "O Si O O O O O O Si Si O O O Si O O O Si O O Si O O O Si Si O Si Si Si Si O O O O O O Si Si O Si O Si O O O O O Si Si O O O Si O O O Si O O Si O Si O O Si Si O O O O O Hf O O O Hf O O O O O O O O O Hf O Hf O O O O O O O Hf O O O O O Hf O Hf O O O Hf O Hf Hf Hf O O O Hf O Hf Hf O O O Hf Hf O Hf O Hf O O Hf O O O Hf O Hf Hf Hf O Hf O O O Nb Nb O Nb O Nb O O O O O O O Nb O O Be O Nb O O O O Be", "tags": "1100001100011111010100011011000110001000100101011100010010010101011010002121112222112222121221221112211112122222121211112112212221221111121221111111111111111111111111111", "positions_angstrom": [[10.418, 4.212, 11.831], [0.773, 1.129, 9.151], [7.84, 9.416, 5.571], [8.157, 5.403, 7.36], [1.144, 0.239, 5.817], [3.814, 4.537, 5.558], [6.585, 8.991, 10.268], [6.608, 0.956, 9.673], [5.002, 1.686, 6.093], [2.759, 5.348, 6.52], [5.724, 2.92, 5.347], [3.687, 0.917, 11.576], [4.28, 10.07, 9.439], [3.172, 10.221, 10.585], [7.654, 4.92, 11.456], [6.472, 7.169, 11.972], [7.448, 3.324, 8.868], [9.248, 5.184, 11.204], [1.737, 1.59, 7.939], [3.017, 8.813, 11.395], [8.158, 5.497, 5.732], [0.932, 2.723, 5.619], [3.029, 6.828, 5.939], [9.396, 5.076, 9.606], [9.654, 8.234, 11.581], [9.995, 9.21, 8.623], [9.705, 8.503, 10.006], [0.927, 2.987, 11.449], [6.322, 9.556, 6.137], [4.019, 7.942, 6.555], [8.679, 4.283, 8.41], [5.54, 5.749, 9.825], [9.64, 6.63, 11.8], [1.177, 5.092, 6.419], [6.14, 9.698, 7.754], [0.122, 8.522, 5.574], [2.512, 3.296, 11.221], [4.744, 5.787, 8.417], [5.435, 4.437, 5.802], [9.903, 0.354, 8.672], [6.218, 5.728, 11.324], [5.652, 0.36, 5.476], [0.051, 3.935, 6.197], [2.642, 4.736, 14.361], [9.838, 3.474, 7.592], [4.976, 2.876, 10.18], [8.956, 8.503, 7.61], [1.708, 0.148, 10.055], [1.999, 8.532, 12.644], [6.107, 2.367, 9.064], [4.578, 7.365, 7.991], [5.369, 8.294, 5.723], [9.338, 4.465, 5.243], [6.767, 8.742, 11.857], [8.583, 6.984, 5.332], [2.973, 9.179, 6.464], [0.317, 2.352, 10.095], [1.333, 9.26, 6.421], [5.412, 1.902, 7.638], [4.349, 1.059, 17.445], [9.041, 8.372, 5.988], [5.816, 9.665, 12.76], [1.845, 1.586, 6.32], [8.352, 8.931, 12.246], [5.596, 4.886, 7.364], [3.977, 2.553, 11.484], [5.902, 10.047, 9.285], [3.397, 1.702, 5.91], [0.507, 8.871, 12.145], [3.217, 5.222, 8.103], [0.969, 8.95, 7.978], [6.674, 5.241, 5.103], [7.138, 7.771, 23.559], [3.048, 1.268, 14.907], [0.594, 6.033, 23.933], [2.353, 1.566, 19.081], [9.223, 7.018, 16.461], [9.855, 6.147, 20.352], [3.036, 9.529, 23.98], [5.841, 9.52, 23.929], [3.354, 4.274, 22.156], [0.635, 4.284, 21.969], [4.626, 9.462, 20.275], [0.344, 4.131, 18.353], [3.036, 6.023, 23.974], [8.61, 0.774, 22.168], [7.136, 0.772, 23.556], [8.282, 9.525, 23.986], [7.022, 4.734, 17.02], [0.641, 0.776, 21.972], [5.921, 1.088, 15.146], [0.586, 2.536, 23.923], [3.36, 0.774, 22.165], [4.493, 8.324, 18.029], [5.891, 7.766, 21.971], [8.613, 7.779, 22.175], [0.55, 0.755, 19.813], [8.999, 5.087, 17.022], [7.359, 8.363, 19.067], [5.884, 4.27, 21.963], [3.03, 2.528, 23.975], [1.983, 7.068, 13.282], [8.728, 9.612, 18.246], [9.818, 9.542, 20.219], [9.482, 4.293, 19.776], [0.643, 7.79, 21.98], [4.798, 6.411, 14.495], [8.607, 4.28, 22.163], [4.474, 6.023, 22.446], [8.277, 2.525, 23.974], [9.725, 6.029, 22.459], [1.886, 4.277, 23.552], [3.527, 9.944, 18.685], [5.89, 0.767, 21.968], [1.931, 3.396, 16.728], [5.839, 6.016, 23.925], [5.644, 7.779, 19.72], [3.448, 4.085, 18.859], [0.556, 7.79, 19.857], [5.146, 7.222, 16.328], [5.835, 2.524, 23.922], [5.815, 5.917, 18.107], [7.124, 0.36, 17.82], [1.892, 7.779, 23.563], [1.887, 0.778, 23.557], [4.793, 6.036, 20.38], [4.476, 9.524, 22.451], [8.282, 6.022, 23.984], [9.72, 2.529, 22.449], [5.823, 4.109, 15.356], [0.592, 9.537, 23.944], [4.471, 2.524, 22.445], [0.568, 1.711, 15.647], [7.174, 6.675, 16.123], [3.531, 6.008, 16.806], [4.638, 10.398, 14.188], [7.572, 4.328, 19.257], [7.132, 4.273, 23.551], [10.217, 3.437, 16.479], [9.729, 9.529, 22.463], [3.361, 7.776, 22.168], [5.531, 4.286, 19.724], [9.921, 2.43, 20.355], [1.895, 6.511, 19.084], [4.614, 2.579, 20.334], [1.105, 5.808, 14.538], [4.596, 4.633, 14.045], [2.048, 10.367, 17.089], [1.132, 0.781, 14.135], [0.973, 6.072, 16.367], [6.5, 1.708, 16.81], [5.128, 5.044, 12.258], [2.439, 9.733, 13.692], [9.961, 0.72, 18.2], [10.355, 4.414, 14.688], [4.451, 2.83, 12.998], [10.078, 7.445, 14.708], [10.25, 10.15, 14.242], [2.292, 5.183, 17.852], [5.828, 3.178, 17.829], [8.772, 9.044, 16.233], [9.604, 8.965, 14.923], [1.827, 9.444, 19.62], [2.632, 1.554, 16.766], [8.154, 2.728, 16.519], [4.786, 8.992, 15.437], [9.99, 7.877, 18.128], [0.838, 1.895, 12.67], [3.36, 2.661, 19.5]]}, "run_times": ["melt and quench of 2 cells with the learned potential PET-MAD, 64 runs (169 atoms): 3,645 to 6,798 s each on 4 vCPUs (AMD EPYC).", "r²SCAN relaxation, 128 runs (169 atoms): 113 to 1,267 s each on 16 vCPUs (AMD EPYC, Intel Xeon).", "HSE06 single point, 4 runs (169 atoms): 490 to 841 s each on 16 vCPUs (AMD EPYC, Intel Xeon)."]}